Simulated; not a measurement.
{"formula": "Ni(NH3)6(I3)2", "space_group": "C2/c", "property": "orbital make-up of the electronic states", "method": {"name": "r²SCAN+U+rVV10 (U = 2.4 eV on Ni), with Löwdin's projections of the states", "program": "our DFT code", "known_error": "In our tests on eleven compounds of Cr to Ni, VASP's U, which acts on other orbitals than our DFT code's, gave the d states 1 to 9 points more of the valence edge, in one made the lowest empty state another band's, and moved the d states' centre up by up to 0.4 eV and the anion's p down by up to 0.6 in the five where those were compared, while another choice of orbitals often changes a share by 10 to 60% of itself."}, "notes": ["Our DFT code projects the states on free atoms' orbitals, made orthogonal by Löwdin's method, and our own script averages over energy, so counts and shares are approximate.", "A shell's centre is the mean energy of the middle 80% of its filled states, over all its element's atoms, and its marks are the means around their 10% and 90% points. Its count includes its share of the bonds, so a formally empty shell has one too.", "What a shell has below the lowest energy that is counted, as in the 2s bands of N, O and F, is left out, so its count can be short.", "Energies are from the valence-band top, and states are counted down to −12 eV. A shell may have gaps between its marks, so its centre is a mean and needn't be a level. Weight in a distant band can pull a mark far out, and the centre too.", "The U lowers the filled states of the shell that it acts on and raises the empty ones, so these figures depend on its size.", "The shares of the highest filled and the lowest empty state are means over any states that are degenerate with them. Those within 0.3 eV can differ, since a flatter band nearby can outweigh that state.", "The rest of the states lies in shells that aren't named, such as most elements' outer s, or in no orbital, as between the atoms. Most metals' empty p shells aren't projected on, so their neighbours' counts and shares take in part of that weight.", "These states are calculated without spin–orbit coupling, which would split I 5p.", "The remaining notes are on the crystal's structure and ground state.", "In our tests on oxides of divalent Mn or Ni, the gap in r²SCAN with a U was mostly too narrow, by up to 1.8 eV.", "With spin–orbit coupling a gap in r²SCAN+U+rVV10 is usually too narrow, so it needn't be nearer the real one than the gap without.", "r²SCAN+U+rVV10 can choose the wrong magnetic order, or give one to a crystal that really has none."], "caution": "The crystal's structure or ground state is in some doubt; see the notes after the results.", "values": {"filled_shells": {"Ni 3d": {"electrons_per_atom": 8.3, "centre_eV": -2.47, "lower_mark_eV": -5.2, "upper_mark_eV": -1.2}, "N 2p": {"electrons_per_atom": 4.3, "centre_eV": -5.77, "lower_mark_eV": -7.5, "upper_mark_eV": -2.4}, "H 1s": {"electrons_per_atom": 0.5, "centre_eV": -7.05, "lower_mark_eV": -7.6, "upper_mark_eV": -5.6}, "I 5p": {"electrons_per_atom": 5.2, "centre_eV": -1.62, "lower_mark_eV": -3.8, "upper_mark_eV": -0.5}}, "shares_within_0.3_eV_of_the_valence_band_top_percent": {"I 5p": 56, "N 2p": 26, "Ni 3d": 13, "H 1s": 1, "the rest": 4}, "shares_within_0.3_eV_of_the_conduction_band_bottom_percent": {"I 5p": 93, "H 1s": 1, "N 2p": 1, "the rest": 5}, "shares_of_the_highest_filled_state_percent": {"I 5p": 78, "N 2p": 13, "Ni 3d": 6, "the rest": 2}, "shares_of_the_lowest_empty_state_percent": {"I 5p": 93, "H 1s": 1, "the rest": 5}}, "structure": {"cell": {"a": 14.948, "b": 15.045, "c": 8.636, "beta": 101.36}, "sites": [["Ni", "4c", 0.25, 0.25, 0], ["N", "8f", 0.1327, 0.3266, 0.89], ["N", "8f", 0.1927, 0.1315, 0.8873], ["N", "8f", 0.1873, 0.222, 0.1952], ["H", "8f", 0.0749, 0.2893, 0.8781], ["H", "8f", 0.1357, 0.3497, 0.7802], ["H", "8f", 0.129, 0.2571, 0.1952], ["H", "8f", 0.1237, 0.1339, 0.8516], ["H", "8f", 0.1221, 0.3811, 0.954], ["H", "8f", 0.2061, 0.0774, 0.959], ["H", "8f", 0.2288, 0.2356, 0.301], ["H", "8f", 0.1684, 0.1574, 0.2018], ["H", "8f", 0.2173, 0.1162, 0.7886], ["I", "4a", 0, 0, 0], ["I", "4e", 0, 0.4293, 0.25], ["I", "8f", 0.0558, 0.1876, 0.509], ["I", "8f", 0.1794, 0.4237, 0.4635]], "relaxed_in": "r²SCAN+U+rVV10 (U = 2.4 eV on Ni)", "starting_structure": "a calculated one from the Materials Project"}, "ground_state": {"method": "r²SCAN+U+rVV10", "program": "our DFT code", "energy_above_hull_meV_per_atom": 51, "magnetic_order": "antiferromagnetic", "kind_of_order_is_decided_in_this_method": false}, "notes_on_the_results": {"notes": ["The remaining notes are on the crystal's structure and ground state.", "The magnetic order is undecided, since the lowest states are too close to rank with confidence. The spins lie 7.9 Å or more apart and hardly couple, so they would be paramagnetic at all but the lowest temperatures.", "The ground state's band edges weren't searched for again with spin–orbit coupling, so its gap with that may be too wide."]}, "run_times": {"this_property": ["Our DFT code, r²SCAN+U+rVV10 single point with density of states (62 atoms, 3×3×3 k-mesh, 252-point k-mesh for the density of states, spin-polarised): 13 min on 16 vCPUs (Intel Xeon)."]}}